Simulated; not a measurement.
{"formula": "Na2Cu2CrSe4", "space_group": "C2/m", "property": "magnetocrystalline anisotropy and orbital moments", "method": {"name": "r²SCAN with spin–orbit coupling, in the projected form, by second variation, summed by tetrahedra", "program": "dft", "known_error": "On 20 ferromagnetic metals in our tests, given their measured structures and orders, it had the measured easy direction for 16 and the anisotropy constant within a factor of two for 10, but another order can reverse its sign. r²SCAN has no unique form for spins that can tilt. On 60 random magnets with small cells, in the DFT code but with smearing, older PAW data and coarser k-meshes, the spin–orbit part in its multicollinear form, which we trust less, differed from the projected form's by a median of 21%, and had the other sign for 6. In the projected form, second variation came within 10% of self-consistent runs for 56 of the 58 of those that had both."}, "notes": ["The anisotropy is for 0 K, and includes the dipolar energy. We haven't tested the orbital moments against measurements.", "An element's sites are numbered as they come in the structure.", "The remaining notes are on the crystal's structure and ground state.", "r²SCAN can give a metal moments that are too large, or that the real one lacks, and can choose the wrong order."], "caution": "The crystal's structure or ground state is in some doubt; see the notes after the results.", "values": {"anisotropy_constant_MJ_per_m3": 0.089, "anisotropy_energy_meV_per_magnetic_atom": 0.099, "easy_axis": "[0.01 0 1]", "hard_axis": "b", "direction_is_clear_of_the_k_point_error": true, "spin_magnetisation_T": 0.18, "orbital_moments_μB": {"spins along [0.01 0 1]": {"Cu": 0.001, "Cr": -0.004, "Se2": 0.005}, "spins along [1 0 0.70]": {"Cu": 0.003, "Cr": 0.002, "Se2": 0.006}}}, "structure": {"cell": {"a": 14.203, "b": 3.751, "c": 7.254, "beta": 112.12}, "sites": [["Na", "4i", 0.1308, 0, 0.5602], ["Cu", "4i", 0.3135, 0, 0.0156], ["Cr", "2a", 0, 0, 0], ["Se", "4i", 0.198, 0, 0.2], ["Se", "4i", 0.4894, 0, 0.2361]], "relaxed_in": "r²SCAN", "starting_structure": "a calculated one from the Alexandria database"}, "ground_state": {"method": "r²SCAN", "program": "dft", "energy_above_hull_meV_per_atom": 37, "magnetic_order": "ferromagnetic", "kind_of_order_is_decided_in_this_method": false}, "notes_on_the_results": {"notes": ["Spin–orbit coupling is added to the collinear state by second variation. In r²SCAN the spin moments within atomic spheres are Cr 2.96, Se1 −0.05, Se2 −0.07 μB.", "The easiest direction is [0.01 0 1]. Spins along [1 0 0.70] cost 0.099 meV per magnetic atom more, and along b, the hardest, 0.104. The barrier between the first two is K = 0.089 MJ/m³, to within about 0.016 from the k-points and how they are summed.", "In meV per magnetic atom, the energy along [1 0 0.70] less that along [0.01 0 1] is made of +0.090 from spin–orbit coupling in second variation with smearing, +0.011 from removing the smearing and −0.001 from the dipolar fields between the atoms (without a sample's shape). Half the change in each element's spin–orbit energy is Na +0.000, Cu −0.002, Cr −0.027, Se +0.113. That splits what two elements cause together equally between them, and would add up to the first part if second order were exact.", "Orbital moments are means over a site's atoms, projected on orthogonalised (Löwdin) atomic orbitals, in second variation, and positive where parallel to the atom's spin.", "The anisotropy field 2|K|/M would be 1.22 T and the hardness 1.82, but no field, magnetic hardness or energy product is given as a value where μ₀M is under 0.2 T.", "The dipolar part is summed over the spin density of the run without spin–orbit coupling. It leaves out each atom's field on itself, taking an atom to be all the points that lie nearest to it.", "In its projected form, r²SCAN sees the spin density only along the direction that is being tested, so a tilt of the spins away from that direction has no exchange field.", "The finest k-mesh has 1,800 points. The directions' energies are summed on it by tetrahedra, which have no smearing but converge more slowly with the k-mesh. The density, the spin and orbital moments and the elements' shares have a Gaussian smearing of 0.1 eV. The PAW data and the cutoff, of 528 eV, are the defaults of the DFT code.", "The remaining notes are on the crystal's structure and ground state.", "The magnetic order is undecided, since the lowest states are too close to rank with confidence."]}, "run_times": {"this_property": ["r²SCAN single point (9 atoms, 225 k-points, spin-polarised): 26 s on 4 vCPUs (Intel Xeon).", "NumPy and SciPy, dipolar sum over the spin density: 5 s on 4 vCPUs (Intel Xeon).", "r²SCAN single point with force-theorem magnetic anisotropy, continued from the converged state (9 atoms, 225 k-points, 1,800-point k-mesh for the non-self-consistent bands, spin-polarised): 4.8 min on 4 vCPUs (Intel Xeon).", "Together these used 21 vCPU-minutes."]}}